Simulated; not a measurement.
{"formula": "WMo4Cr", "space_group": "P4/mmm", "property": "optical response and colour of a metal", "method": {"name": "r²SCAN", "program": "dft", "known_error": "In our tests on 21 metals, its reflectance near 633 nm missed the measured one by 4 percentage points in the median, but by 19 to 28 in copper, TiN and AuAl₂, and in an earlier test by 38 in VN."}, "notes": ["The spectrum is that of independent particles, without local fields or spin–orbit coupling. The free electrons' damping isn't calculated, but taken as 0.1 eV. The transitions between bands are smeared by 0.1 eV, and their lifetimes, which would smooth peaks and dips, are left out.", "A reflectance is a flat surface's at normal incidence, and the colour is that of its mirror reflection in daylight. They and ε are means over polarisations. The film is free-standing and has that mean ε, and the sunlight is AM1.5G. The sphere is far smaller than the wavelength, and a value for a range is a mean over photon energy.", "These are the figures of the magnetic order that is given, and can change much with that order. The plasma energy and colour can be far off if the moments are false.", "The lowest plasmon is taken as the first energy at which ε₁ rises through zero with an ε₂ under 2, or under 5 if that zero is sharp. The strongest peak of energy loss can lie far higher. Over 8 eV ε₁ often grazes zero, so the plasmon can be many eV wide, and another zero could have counted. Its energy hasn't been tested against measurement.", "The remaining notes are on the crystal's structure and ground state.", "r²SCAN puts the magnetic metals Cr, Fe and Co too low in energy beside many of their compounds, so one that has been made can seem unstable, most of all where that element is among its competing phases.", "r²SCAN can give a metal moments that are too large, or that the real one lacks, and can choose the wrong order."], "values": {"unscreened_plasma_energy_of_free_electrons_eV": 6.43, "least_unscreened_plasma_energy_over_polarisations_eV": 6.31, "polarisation_of_plasmon_and_onset": "none, as they are those of the mean ε", "lowest_plasmon_eV": 11.11, "interband_onset_eV": null, "reflectance_percent": {"450 nm": 58, "550 nm": 59, "633 nm": 58, "650 nm": 59}, "permittivity_at_633_nm": {"ε1": 2.7, "ε2": 30}, "interband_ε2": {"0.5 eV": 45, "0.75 eV": 82, "1 eV": 53, "1.25 eV": 33, "1.5 eV": 29, "2 eV": 29, "3 eV": 25, "5 eV": 20}, "colour_CIELAB": {"L*": 81, "a*": -1, "b*": 0, "C*": 1}, "sunlight_absorbed_by_an_opaque_piece_percent": 35, "daylight_through_a_10_nm_film_percent": 14, "width_of_hyperbolic_range_eV": 0.0, "absorption_of_a_small_sphere_in_water_um2_per_um3": {"400 to 700 nm": 9.1, "700 to 1350 nm": 3.9}, "mean_interband_ε2_from_800_to_2500_nm": 50}, "structure": {"cell": {"a": 3.116, "c": 9.319}, "sites": [["W", "1a", 0, 0, 0], ["Mo", "2g", 0, 0, 0.3399], ["Mo", "2h", 0.5, 0.5, 0.1712], ["Cr", "1d", 0.5, 0.5, 0.5]], "relaxed_in": "r²SCAN", "starting_structure": "a calculated one from the Alexandria database"}, "ground_state": {"method": "r²SCAN", "program": "dft", "energy_above_hull_meV_per_atom": 88, "magnetic_order": "ferromagnetic"}, "notes_on_the_results": {"notes": ["The free electrons' plasma energy is 6.43 eV (6.5 across c and 6.3 along c). The mean ε₁ first rises through zero at 1.68 eV, but with an ε₂ of 30 that is too damped to count as a plasmon. The lowest zero that is sharp, or has little loss, is the plasmon at 11.11 eV.", "Up to 8 eV, the mean ε₂ of the transitions between bands has a local peak of 90 at 0.8 eV. It is already over 1 at 0.3 eV, the lowest energy that is looked at, so no onset is given. A clear window, in which it stays under 1 just above the plasmon, is looked for only where the plasmon lies under 5 eV.", "The absorption of a small sphere of it in water has no strong, clear peak between 0.5 and 5 eV, but rises to 23 μm² per μm³ by 5 eV. The sphere's plasmon needs ε₁ near −3.5 and a small ε₂.", "From 3.30 eV to 3.74 eV, ε₁ is negative for one polarisation and positive for another, and that is the widest of several such stretches. But to count as hyperbolic it has to be larger in size than ε₂ in both, and no such range is 0.05 eV wide. Within that stretch it comes nearest at 3.52 eV, where ε is 1.0 + 24i across c and −0.61 + 23i along c."]}, "run_times": {"this_property": ["r²SCAN single point with independent-particle optics (6 atoms, 968 k-points, 484-point k-mesh for the optics, 103 bands, k·p interpolation between the k-points, spin-polarised): 2.5 min on 4 vCPUs (AMD EPYC)."]}}